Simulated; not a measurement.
{"formula": "Ru2TiSn", "space_group": "Fm-3m", "property": "relaxed structure and ground state", "method": {"name": "revPBE", "program": "dft", "in_general": "The crystal is relaxed with density functional theory in a plane-wave PAW code, using revPBE, a GGA functional, with spin. DFT starts from a learned potential's guess (PET-MAD or PET-OMat) where that lies near the starting structure, and from the starting structure too where the guess goes far. A few collinear magnetic orders are tried wherever a moment survives, and the relaxation keeps the starting symmetry unless such an order lowers it. All this is at 0 K, for perfectly ordered crystals, without zero-point energy, spin–orbit coupling, a Hubbard U or long-range dispersion forces."}, "values": {"volume_Å3_per_atom": 15.79, "density_g_per_cm3": 9.69, "formation_energy_eV_per_atom": -0.54, "band_gap_eV": 0.0, "magnetic_order": "none"}, "structure": {"cell": {"a": 6.322}, "sites": [["Ru", "8c", 0.25, 0.25, 0.25], ["Ti", "4a", 0, 0, 0], ["Sn", "4b", 0.5, 0.5, 0.5]], "relaxed_in": "revPBE", "starting_structure": "a calculated one from the Materials Cloud three-dimensional crystals database, as copied in the data set Massive Atomic Diversity", "before_relaxation": {"space_group": "Fm-3m", "cell": {"a": 6.216}, "sites": [["Ru", "8c", 0.25, 0.25, 0.25], ["Ti", "4a", 0, 0, 0], ["Sn", "4b", 0.5, 0.5, 0.5]]}}, "notes_on_the_results": {"notes": ["Relaxed Ru₂TiSn: space group Fm-3m, 4 atoms in the primitive cell, 15.79 Å³ per atom, 9.69 g/cm³", "Neighbours: Ru has 4 Ti at 2.74 Å, 4 Sn at 2.74 Å and 6 Ru at 3.16 Å. Ti has 8 Ru at 2.74 Å and 6 Sn at 3.16 Å. Sn has 8 Ru at 2.74 Å and 6 Ti at 3.16 Å.", "Formation energy: −0.540 eV per atom, from hcp Ru (space group P6_3/mmc), hcp Ti (space group P6_3/mmc) and grey Sn (space group Fd-3m).", "Magnetism: no moments. No lower state came from starting with parallel spins.", "Band gap (revPBE): none, or under 0.05 eV, as the valence and conduction bands touch or nearly do. The density of states at the Fermi level, averaged over about 0.1 eV, is 0.03 per eV per atom."]}, "run_times": {"this_calculation": ["revPBE single point, 4 runs (4 atoms): from 3 s to 8 s (both of those: 8×8×8 k-mesh, spin-polarised, light settings) on 4 vCPUs (Intel Xeon), summing to 22 s.", "revPBE relaxation, 2 runs (4 atoms, 4 steps): 6 s (9×9×9 k-mesh) and 15 s (15×15×15 k-mesh) on 4 vCPUs (Intel Xeon).", "revPBE single point with band energies, 3 runs (4 atoms, 9×9×9 k-mesh): from 4 s (bands at 12 k-points) to 7 s (bands at 376 k-points) on 4 vCPUs (Intel Xeon), summing to 17 s.", "Together these used 4.0 vCPU-minutes."]}}